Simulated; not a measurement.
{"formula": "NaTi2Cl7", "space_group": "P2_1/m", "property": "relaxed structure and formation energy", "method": {"name": "r²SCAN+U+rVV10 (U = 1.4 eV on Ti)", "program": "dft", "known_error": "On oxides and halides with a U in our tests, it missed measured formation enthalpies by 0.03 eV per atom and volumes by 2% on average. Its competing phases and elements may have used any of our builds. Put on one zero, their energies agreed within 0.13 meV per atom in nine of ten, but about one magnetic run in fifty ended in another state."}, "notes": ["A learned potential took the relaxation's first steps, and DFT finished it. No distortion of lower symmetry was looked for, except any that an order of spins or orbitals brings, so the crystal may be unstable against one.", "The hull is built from a list of measured and predicted phases of these elements, in the same method. Most of those were relaxed by a learned potential and then loosely by DFT, which in a few left the potential's cell as it was.", "The energies of the metals with a U, and of O₂, F₂ and Cl₂, each have a shift that is fitted to measured formation enthalpies.", "A label such as Cl1 counts that element's sites, in the structure's order.", "The formation energy is relative to bcc Na, Ti's fitted energy and Cl₂'s fitted energy.", "In our tests on five chlorides and bromides, the gap in r²SCAN with a U was up to 1.5 eV too narrow.", "r²SCAN+U+rVV10 can choose the wrong magnetic order, or give one to a crystal that really has none.", "A U can give moments to a compound with one d electron that really has none, as it does the metal SrVO₃, and VO₂, whose ions really pair."], "caution": "Some of these results are doubtful; see the notes after them.", "values": {"formation_energy_eV_per_atom": -1.888, "energy_above_hull_meV_per_atom": 48, "band_gap_eV": 1.82, "gap_is_direct": false, "least_direct_gap_eV": 1.84, "density_g_per_cm3": 2.4, "volume_Å3_per_atom": 25.38, "magnetic_order": "antiferromagnetic", "kind_of_order_is_decided_in_this_method": true, "net_moment_μB_per_formula_unit": 0.0, "dimensions_of_bonding": 3, "is_polar": false, "nearest_neighbours_Å": {"Ti–Cl": 2.28, "Na–Cl": 2.79}, "neighbours": {"Na": "5 Cl at 2.79 to 3.19 Å [2 more Cl at 3.82 Å]", "Ti": "6 Cl at 2.28 to 2.51 Å [TiCl₆ octahedron, uneven bonds, angles 81 to 96°]", "Cl1 and Cl2": "2 Ti at 2.50 to 2.51 Å (82° apart) and 1 Na at 2.79 to 2.93 Å", "Cl3": "2 Ti at 2.49 Å (83° apart) and 1 Na at 3.19 Å", "Cl4": "1 Ti at 2.28 Å and 1 Na at 2.86 Å", "Cl5": "2 Ti at 2.42 and 2.43 Å (90° apart)"}, "shortest_distances_of_other_pairs_Å": {"Ti–Ti": 3.29}, "lowest_mixture_of_other_formulas": [{"formula": "TiCl3", "space_group": "P-1", "share_of_atoms": 0.8, "formation_energy_eV_per_atom": -1.898, "structure_is_from": "the Materials Project"}, {"formula": "NaCl", "space_group": "Fm-3m", "share_of_atoms": 0.2, "formation_energy_eV_per_atom": -2.091, "structure_is_from": "the Materials Project"}], "energy_above_that_mixture_meV_per_atom": 48}, "structure": {"cell": {"a": 6.334, "b": 11.425, "c": 7.046, "beta": 95.37}, "sites": [["Na", "2e", -0.101, 0.25, -0.0552], ["Ti", "4f", 0.3938, 0.1062, 0.347], ["Cl", "2e", 0.0927, 0.25, 0.3386], ["Cl", "2e", 0.5192, 0.25, 0.115], ["Cl", "2e", 0.558, 0.25, 0.5813], ["Cl", "4f", 0.2359, 0.5134, 0.1173], ["Cl", "4f", 0.2725, 0.0005, 0.6149]], "relaxed_in": "r²SCAN+U+rVV10 (U = 1.4 eV on Ti)", "before_relaxation": {"source": "a guess, made by putting other elements into another crystal's structure, and relaxing or resizing it with learned potentials", "space_group": "P2_1/m", "cell": {"a": 6.494, "b": 11.01, "c": 7.122, "beta": 95.75}, "sites": [["Na", "2e", 0.0618, 0.25, 0.0095], ["Ti", "4f", 0.4069, 0.0986, 0.3883], ["Cl", "2e", 0.1174, 0.25, 0.4029], ["Cl", "2e", 0.5013, 0.25, 0.1449], ["Cl", "2e", 0.5857, 0.25, 0.5991], ["Cl", "4f", 0.2113, 0.5043, 0.1571], ["Cl", "4f", 0.2804, 0.0017, 0.6468]]}}, "notes_on_the_results": {"notes": ["The crystal's relaxation moved far from the starting structure.", "Through its 5 Cl, Na shares corners with 8 Ti. Through its 6 Cl, Ti shares a face with 1 Ti, an edge with 1 Ti, and corners with 4 Na.", "The crystal's strongest bonds, judged by their lengths, formed layers before its relaxation, and now form a three-dimensional network. A bond that joins them, Na–Cl, has shortened from 3.86 to 2.79 Å.", "Another structure of this formula, one built by analogy with a form of CsTi₂Cl₇, in space group P2_1/m too, lies 1 meV per atom above the crystal, which counts as a tie, and has nearly the same volume.", "Occupations of the d shells' natural orbitals, out of 1 for each spin, with U = 1.4 eV on Ti: Ti, majority 0.98, 0.29, 0.21, 0.13, 0.12 and minority 0.24, 0.20, 0.10 × 2, 0.06.", "The electrons with a U may settle in several states, and this is the lowest that a search found in this cell.", "The band gap is indirect, from the zone-boundary point k = (0, 0.5, 0.5) to the zone-boundary point k = (0.5, 0, 0). The least direct gap lies at Γ. Here k is in the reciprocal axes of the conventional cell."]}, "run_times": {"relaxation_and_ground_state": ["The learned potential PET-MAD, first guess at the structure, which DFT may not use (20 atoms): 9 s on 4 vCPUs (AMD EPYC).", "r²SCAN+U+rVV10 single point, 19 runs (spin-polarised): from 7 s (40 atoms, 8 k-points, light settings) to 55 s (20 atoms, 90 k-points) on 16 vCPUs, summing to 5.2 min.", "r²SCAN+U+rVV10 single point, 6 runs (20 atoms, 12 k-points, light settings): from 19 s to 68 s (spin-polarised) on 4 vCPUs (Intel Xeon), summing to 4.9 min.", "r²SCAN+U+rVV10 search for the lowest filling of the orbitals, 2 runs (20 atoms, 6 k-points, spin-polarised, light settings): 96 s to 24 min each on 4 vCPUs (Intel Xeon).", "r²SCAN+U+rVV10 single point (20 atoms, 18 k-points, spin-polarised): 93 s on 16 vCPUs (Intel Xeon).", "r²SCAN+U+rVV10 relaxation, 2 runs (20 atoms, 18 k-points, spin-polarised): 41 s (12 steps) and 41 s (8 steps) on 16 vCPUs (Intel Xeon).", "r²SCAN+U+rVV10 single point with band energies, 2 runs (20 atoms, 90 k-points, spin-polarised): 57 s (bands at 26 k-points) and 59 s (bands at 75 k-points) on 16 vCPUs (Intel Xeon).", "Together these used 4.7 vCPU-hours."]}}